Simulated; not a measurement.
{"property": "core-level binding energies and their shifts (XPS)", "surface": "bare Ge(100), with buckled dimers (p(2×2))", "species": "NH (imidogen), after a reaction on the surface. Its N is bonded to 2 Ge of the surface. It has gone into one of the slab's bonds. Within the slab 1 Ge–Ge bond opened.", "structure_from": "r²SCAN+rVV10 in our DFT code relaxed it, after a search with a learned potential. That search was for the whole adsorbate and met this product on the way, so other products may lie lower, and the barrier to it wasn't calculated. In that functional it lies at -3.89 eV from the clean slab and the free adsorbate.", "series": ["Core levels of the products of the adsorption of NHx on bare Ge(100), with buckled dimers (p(2×2)), changing the number of H"], "slab": "The slab was cut from the bulk crystal, with 7 atomic layers and an H-capped back. The lowest 2 layers and their H are held. Here its cell has 56 Ge, 17 H and N in all, on 1.28 nm², which makes 0.78 of the added species per nm². The p(2×2) buckling stands in for the real face's closely related c(4×2).", "definition": "A binding energy is the energy that takes one electron out of that atom's core shell, with the other electrons relaxed and the nuclei held, as in the main line of an X-ray photoelectron spectrum (XPS). It counts from the clean face's vacuum level, with the substrate's own lines held where they are on the clean face, as spectra are aligned in practice. A measured spectrum counts from the sample's Fermi level, and so lies several eV lower, so it's the distances between the lines here, the substrate's included, that compare with one. A shift is this line less the other, so that a positive one is a higher binding energy. Its initial-state part is the change in the depth of the shell's Kohn–Sham level without a hole, and its final-state part is the rest, which is negative where the hole is better screened. Satellites, multiplets and vibrations are left out.", "method": "Plane-wave PAW DFT in VASP 6.6.1, in r²SCAN, HSE06 and PBEsol, all on that one structure, with a cutoff of 450 eV, real-space projectors, Gaussian smearing of 0.05 eV, a shifted 2×2 mesh, and the Coulomb kernel cut off across the vacuum. The PAW files are Ge_d, H and N_GW. Each energy is the difference of two self-consistent total energies, with and without the hole (ΔSCF). The hole is spherical and has no spin, and the rest of the core is frozen. The runs have no spin. The electron leaves the slab. Our own classical correction turns the thin slab, with a hole in every cell, into a thick solid with one hole. It treats the hole as a charge in a layered dielectric (after Komsa and Pasquarello, Phys. Rev. Lett. 110, 095505, 2013), whose permittivity is the slab's own answer to a field in r²SCAN. With a hole the bands' fillings are held, with few or no empty bands, so VASP's warnings of too few bands and of their order are expected. The energy is minimised until a step gains under 3 meV, or for at most 16 steps (twice, if those still gain over 30), in PBEsol from the ground state's orbitals, and then in each other functional from the last one's. That aims at the state which grows out of the ground state, though where the hole pulls an empty level down, electrons can drift into it. Ge's 3d shell is in the valence, so a hole in its 3p shell stands in for one in 3d. HSE06 took one point of that mesh, plus r²SCAN's change from there to the whole mesh. Charges are Bader's, from critic2, and count the hole's own. They're only a rough guide to a shift, since a hole makes its atom's basin swell, and the border between two atoms of one element moves easily. So a species' gain of Bader electrons overstates what the hole draws from the slab, most of all where its atom is bonded to the surface. A bond here is a distance within about 0.4 Å of the sum of two covalent radii.", "scale": "The calculation gives only differences, so each functional is made to match one measured line of each element, which no shift depends on: N 1s at 405.52 eV in NH3 gas (as given by Jana and Herbert, 2023); Ge 3d5/2 at 36.85 eV in GeH4 gas (our estimate from the unresolved doublet's 36.9 eV in Perry and Jolly, 1973, on a later calibration).", "known_errors": "Our lab check was on bare and ended faces of Si, Ge, diamond and SiC, small organic molecules on Si and Ge, and bare III–V faces. r²SCAN missed 31 measured shifts between two lines of one element in one sample by 0.12 eV on average, or 25% of their mean size (HSE06 by 0.12 eV and PBEsol by 0.14 eV), and by 0.6 at most, and had the right sign in 24 of the 25 of 0.2 eV or more. It missed 6 distances between lines of unlike elements by 0.17 eV on average, or 0.06% (HSE06 by 0.16 eV and PBEsol by 0.24 eV), and by 0.3 at most. In a change of those from one species or surface to another it missed by 0.23 eV, or 25% of the changes' mean size. That met our own marks. On the molecules by which we chose the PAW files, r²SCAN's shifts differed on average from those of all-electron PySCF, whose whole core relaxes, by 0.04 eV for N (1%; 8 molecules; 0.02 eV in the final-state part alone) and 0.04 eV for Ge (1%; 5 molecules; 0.10 eV in the final-state part alone). In tests on a few insulators and semiconductors, a line moved by 0.03 eV on average and 0.16 at most with the holes twice as far apart, at the same coverage (21 holes, in PBEsol); by 0.03 eV on average and 0.10 at most with a thicker slab (9 holes, in PBEsol); by 0.01 eV on average and 0.08 at most with a finer k-mesh (15 holes, in PBEsol); by 0.03 eV on average and 0.13 at most with a cutoff of 600 eV and exact projectors (9 holes, in r²SCAN). No shift of a surface species from a free molecule was checked against measurements, and such a one also has the error of the face's vacuum level. The lines are for this coverage, and include the field of the species in the other cells. In three PBEsol tests outside metals, a quarter of the coverage moved a line by 0.14 to 0.37 eV, or 14 to 27% of the species' change to the vacuum level. A line also depends on its structure: bonds 0.02 Å shorter moved one molecule's Hf 4f by 0.22 eV.", "substrate": {"about": "Its own lines are of a hole on one atom near the clean slab's middle, which is only 4 Å under its outermost atoms, moved by their initial-state shifts to the mean of that element's atoms there.", "binding_energy_eV": {"Ge 3d5/2": {"r²SCAN": 33.8, "HSE06": 33.82, "PBEsol": 33.82}}, "standard_deviation_of_those_atoms'_levels_in_r²SCAN_eV": {"Ge": 0.07}, "electronic_permittivity_in_the_slab's_middle_in_r²SCAN": 15.9, "change_of_the_vacuum_level_from_the_clean_face's_in_r²SCAN_eV": -0.03}, "lines": [{"line": "N 1s", "atom": "N1", "which_is": "N in NH, bonded to H, and to 2 Ge of the surface", "atoms_like_it_with_itself": 1, "bond_lengths_ang": {"H": [1.02], "surface Ge": [1.81, 1.95]}, "height_over_the_clean_face's_outermost_heavy_atom_ang": 0.4, "binding_energy_eV": {"r²SCAN": 401.86, "HSE06": 401.84, "PBEsol": 401.96}, "shifts": [{"from": "free NH3's N bonded to 3 H", "eV": {"r²SCAN": -3.66, "HSE06": -3.68, "PBEsol": -3.56}, "initial-state_part_in_r²SCAN_eV": 1.01, "final-state_part_in_r²SCAN_eV": -4.67}], "in_r²SCAN": {"bader_charge_without_and_with_the_hole_e": [-1.4, -1.27], "species'_gain_of_bader_electrons_with_the_hole": 0.64, "correction_for_the_hole's_images_already_included_eV": 2.18}}, {"line": "Ge 3d5/2", "atom": "Ge2", "which_is": "surface Ge bonded to 2 Ge, and to N of the species", "atoms_like_it_with_itself": 1, "bond_lengths_ang": {"Ge": [2.54, 2.59], "species N": [1.95]}, "height_over_the_clean_face's_outermost_heavy_atom_ang": 0.2, "binding_energy_eV": {"r²SCAN": 33.67, "HSE06": 33.7, "PBEsol": 33.74}, "shifts": [{"from": "the substrate's own line", "eV": {"r²SCAN": -0.13, "HSE06": -0.12, "PBEsol": -0.09}, "initial-state_part_in_r²SCAN_eV": -0.33, "final-state_part_in_r²SCAN_eV": 0.2}], "in_r²SCAN": {"bader_charge_without_and_with_the_hole_e": [0.56, 0.48], "correction_for_the_hole's_images_already_included_eV": 2.12}}, {"line": "Ge 3d5/2", "atom": "Ge3", "which_is": "surface Ge bonded to 2 Ge, and to N of the species", "atoms_like_it_with_itself": 1, "bond_lengths_ang": {"Ge": [2.43, 2.44], "species N": [1.81]}, "height_over_the_clean_face's_outermost_heavy_atom_ang": -0.7, "doubt": "Its energy was slow to settle, probably as electrons drifted into a level that the hole pulls down. So every functional's value may include some or all of that transfer, and a measured line may be split, or lie higher. ", "binding_energy_eV": {"r²SCAN": 34.31, "HSE06": 34.47, "PBEsol": 34.29}, "shifts": [{"from": "the substrate's own line", "eV": {"r²SCAN": 0.51, "HSE06": 0.65, "PBEsol": 0.46}, "initial-state_part_in_r²SCAN_eV": 0.55, "final-state_part_in_r²SCAN_eV": -0.04}], "in_r²SCAN": {"bader_charge_without_and_with_the_hole_e": [0.63, 0.43], "correction_for_the_hole's_images_already_included_eV": 2.06}}], "agreement_of_the_functionals": {"shifts_whose_sign_they_agree_on": 2, "shifts_whose_sign_they_disagree_on": 0, "other_shifts_within_0.1_eV_of_zero_in_one_or_more": 1, "their_mean_span": "0.11 eV, or 8% of the shifts' mean size"}, "clean_face's_top_atoms'_binding_energies_in_r²SCAN_eV": ["Ge bonded to 3 Ge, 0.0 Å deep: 33.29", "Ge bonded to 4 Ge, 1.6 Å deep: 33.65", "Ge bonded to 3 Ge, 0.8 Å deep: 33.86"], "structure": {"about": "In Å, with z along the outward normal. The atoms with lines are numbered, and the rest of the species and the slab's nearest atoms follow.", "cell_ang": [[11.313, 0.0, 0.0], [0.0, 11.313, 0.0], [0.0, 0.0, 21.0]], "atoms": ["N1 0.00 0.00 0.00", "Ge2 1.19 -1.53 -0.25", "Ge3 -1.08 0.90 -1.13", "H 0.59 0.69 0.47", "Ge 0.11 2.81 -2.03", "Ge -2.94 -0.37 -2.07", "Ge -0.05 -2.88 -2.02", "Ge 2.66 -0.28 -1.98", "Ge 1.87 3.63 -0.42", "Ge 1.35 1.21 -3.53", "Ge -1.44 -1.58 -3.62"]}, "run_times": ["the ground state of a slab in VASP, in PBEsol and then r²SCAN, with its answer to a field (74 atoms): 664 s on 16 vCPUs (AMD EPYC).", "the ground state of a slab in VASP, in PBEsol and then r²SCAN and then HSE06 (74 atoms): 1,530 s on 16 vCPUs (Intel Xeon).", "a core hole of a slab in VASP, in PBEsol and then r²SCAN, 3 runs (74 atoms): 450 to 591 s each on 16 vCPUs (AMD EPYC, Intel Xeon).", "a core hole of a slab in VASP, in PBEsol and then r²SCAN and then HSE06, 3 runs (74 atoms): 1,435 to 1,633 s each on 16 vCPUs (AMD EPYC).", "a core hole of a slab in VASP, in r²SCAN (74 atoms): 843 s on 16 vCPUs (AMD EPYC).", "a core hole of a slab in VASP, in r²SCAN and then HSE06 (74 atoms): 1,620 s on 16 vCPUs (AMD EPYC)."]}